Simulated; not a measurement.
{"formula": "Sc4Mg3Au", "space_group": "P4/mmm", "property": "relaxed structure and formation energy", "method": {"name": "r²SCAN", "program": "our DFT code", "known_error": "On alloys and other crystals with few anions or none in our tests, it missed measured formation enthalpies by 0.05 eV per atom and volumes by 1.5% on average. Its competing phases and elements may have used any of our builds. Put on one zero, their energies agreed within 0.13 meV per atom in nine of ten, but about one magnetic run in fifty ended in another state."}, "notes": ["A learned potential took the relaxation's first steps, and DFT finished it. No distortion of lower symmetry was looked for, except any that an order of spins or orbitals brings, so the crystal may be unstable against one.", "The values with spin–orbit coupling rest on a further run, with no atom moved and the spins started along c. All the others leave it out. In our tests on six compounds, our DFT code and VASP differed by 0.01 eV per atom on average in the coupling's effect on the formation energy.", "The hull is built from a list of measured and predicted phases of these elements, in the same method. Most of those were relaxed by a learned potential and then loosely by DFT, which in a few left the potential's cell as it was.", "In our tests the cohesive energies of 22 transition metals missed by 0.4 eV per atom on average, and a compound carries its elements' errors in proportion.", "The states at the Fermi level are averaged over about 0.1 eV.", "A label such as Sc1 counts that element's sites, in the structure's order.", "The formation energy is relative to hcp Sc (ferromagnetic in r²SCAN, unlike the real metal; the moments lower that metal by about 40 meV per Sc atom), hcp Mg and fcc Au.", "Our list of phases has no other structure of this formula, so none was compared."], "caution": "Some of these results are doubtful; see the notes after them.", "structure": {"cell": {"a": 3.523, "c": 14.222}, "sites": [["Sc", "2g", 0, 0, 0.132], ["Sc", "2g", 0, 0, 0.3895], ["Mg", "1c", 0.5, 0.5, 0], ["Mg", "2h", 0.5, 0.5, 0.2584], ["Au", "1d", 0.5, 0.5, 0.5]], "relaxed_in": "r²SCAN", "before_relaxation": {"source": "a calculated one from the Alexandria database", "space_group": "P4/mmm", "cell": {"a": 3.539, "c": 14.112}, "sites": [["Sc", "2g", 0, 0, 0.1322], ["Sc", "2g", 0, 0, 0.387], ["Mg", "1c", 0.5, 0.5, 0], ["Mg", "2h", 0.5, 0.5, 0.2572], ["Au", "1d", 0.5, 0.5, 0.5]]}}, "values": {"formation_energy_eV_per_atom": -0.252, "energy_above_hull_meV_per_atom": 38, "cohesive_energy_eV_per_atom": 3.34, "band_gap_eV": 0.0, "states_at_fermi_level_per_eV_per_atom": 0.68, "unenhanced_sommerfeld_coefficient_mJ_per_K2_per_mol_of_atoms": 1.6, "density_g_per_cm3": 4.23, "volume_Å3_per_atom": 22.06, "magnetic_order": "antiferromagnetic", "kind_of_order_is_decided_in_this_method": false, "net_moment_μB_per_formula_unit": 0.0, "formation_energy_with_spin_orbit_eV_per_atom": -0.263, "band_gap_with_spin_orbit_eV": 0.0, "states_at_fermi_level_with_spin_orbit_per_eV_per_atom": 0.68, "dimensions_of_bonding": 3, "is_polar": false, "nearest_neighbours_Å": {"Sc–Au": 2.95, "Sc–Mg": 3.07}, "neighbours": {"Sc1": "8 Mg (4 at 3.07 and 4 at 3.12 Å) and 6 Sc (4 at 3.52, 1 at 3.66 and 1 at 3.75 Å)", "Sc2": "4 Au at 2.95 Å, 4 Mg at 3.11 Å and 6 Sc (1 at 3.14, 4 at 3.52 and 1 at 3.66 Å)", "Mg1": "8 Sc at 3.12 Å and 4 Mg at 3.52 Å", "Mg2": "8 Sc (4 at 3.07 and 4 at 3.11 Å), 1 Au at 3.44 Å and 4 Mg at 3.52 Å", "Au": "8 Sc at 2.95 Å and 2 Mg at 3.44 Å"}, "shortest_distances_of_other_pairs_Å": {"Au–Au": 3.52}, "lowest_mixture_of_other_formulas": [{"formula": "Sc2Au", "space_group": "Pnma", "share_of_atoms": 0.375, "formation_energy_eV_per_atom": -0.715, "structure_is_from": "the Materials Project"}, {"formula": "ScMg", "space_group": "Pm-3m", "share_of_atoms": 0.375, "formation_energy_eV_per_atom": -0.039, "structure_is_from": "the Materials Project"}, {"formula": "ScMg3", "space_group": "P6_3/mmc", "share_of_atoms": 0.25, "formation_energy_eV_per_atom": -0.033, "structure_is_from": "the Materials Project"}], "energy_above_that_mixture_meV_per_atom": 38}, "notes_on_the_results": {"notes": ["The magnetic order is undecided, since the lowest states are too close to rank with confidence. DFT often gives a metal weak moments that the real one lacks, so this one's may not be real."]}, "run_times": {"relaxation_and_ground_state": ["The learned potential PET-MAD, first guess at the structure, which DFT may not use (8 atoms): 15 s on 4 vCPUs (AMD EPYC).", "Our DFT code, r²SCAN single point, 17 runs: from 8 s (8 atoms, 196 k-points, light settings) to 49 s (8 atoms, 484 k-points, spin-polarised) on 4 vCPUs (AMD EPYC), summing to 6.8 min.", "Our DFT code, r²SCAN single point, 4 runs (16 atoms, 128 k-points, spin-polarised, light settings): 19 to 23 s each on 16 vCPUs (AMD EPYC), summing to 86 s.", "Our DFT code, r²SCAN relaxation (8 atoms, 256 k-points, spin-polarised, 5 steps): 17 s on 16 vCPUs (AMD EPYC).", "Our DFT code, r²SCAN relaxation (8 atoms, 256 k-points, 5 steps): 20 s on 4 vCPUs (AMD EPYC).", "Our DFT code, r²SCAN single point with band energies (8 atoms, 484 k-points, bands at 141 k-points, spin-polarised): 23 s on 16 vCPUs (AMD EPYC).", "Our DFT code, r²SCAN single point with density of states (8 atoms, 98 k-points, 784-point k-mesh for the density of states, spin-polarised): 17 s on 16 vCPUs (AMD EPYC).", "Our DFT code, r²SCAN+SOC single point with density of states (8 atoms, 98 k-points, 784-point k-mesh for the density of states): 29 s on 16 vCPUs (AMD EPYC).", "Together these used 75 vCPU-minutes."]}}